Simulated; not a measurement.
{"formula": "TlY(SeO4)2", "space_group": "C2/m", "property": "relaxed structure and formation energy", "method": {"name": "r²SCAN", "program": "our DFT code", "known_error": "On oxides and halides in our tests, it missed measured formation enthalpies by 0.07 eV per atom and volumes by 1% on average. Its competing phases and elements may have used any of our builds. Put on one zero, their energies agreed within 0.13 meV per atom in nine of ten, but about one magnetic run in fifty ended in another state."}, "notes": ["A learned potential took the relaxation's first steps, and DFT finished it. No distortion of lower symmetry was looked for, except any that an order of spins or orbitals brings, so the crystal may be unstable against one.", "The values with spin–orbit coupling rest on a further run, with no atom moved. All the others leave it out. In our tests on six compounds, our DFT code and VASP differed by 0.01 eV per atom on average in the coupling's effect on the formation energy.", "The hull is built from a list of measured and predicted phases of these elements, in the same method. Most of those were relaxed by a learned potential and then loosely by DFT, which in a few left the potential's cell as it was.", "In our tests the cohesive energies of 22 transition metals missed by 0.4 eV per atom on average, and a compound carries its elements' errors in proportion.", "Without spin–orbit coupling, which lowers free atoms of Tl, Pb, Bi and Po, the cohesive energy is too high.", "A label such as O1 counts that element's sites, in the structure's order.", "Our list of phases has no other structure of this formula, so none was compared.", "The gap in r²SCAN is typically 20 to 30% too narrow, by our tests."], "values": {"formation_energy_eV_per_atom": -1.493, "energy_above_hull_meV_per_atom": 0, "cohesive_energy_eV_per_atom": 4.33, "band_gap_eV": 4.56, "gap_is_direct": false, "least_direct_gap_eV": 4.77, "density_g_per_cm3": 4.41, "volume_Å3_per_atom": 18.18, "magnetic_order": "none", "formation_energy_with_spin_orbit_eV_per_atom": -1.475, "band_gap_with_spin_orbit_eV": 4.52, "least_direct_gap_with_spin_orbit_eV": 4.73, "dimensions_of_bonding": 3, "is_polar": false, "nearest_neighbours_Å": {"Se–O": 1.61, "Y–O": 2.21, "Tl–O": 2.96}, "neighbours": {"Tl": "10 O (2 at 2.96, 4 at 3.01 and 4 at 3.45 Å)", "Y": "6 O (2 at 2.21 and 4 at 2.26 Å) [YO₆ octahedron, angles 86 to 94°]", "Se": "4 O (1 at 1.61, 1 at 1.65 and 2 at 1.66 Å) [SeO₄ tetrahedron, angles 107 to 114°]", "O1": "1 Se at 1.65 Å and 1 Y at 2.21 Å", "O2": "1 Se at 1.61 Å and 3 Tl (1 at 2.96 and 2 at 3.45 Å)", "O3": "1 Se at 1.66 Å, 1 Y at 2.26 Å and 1 Tl at 3.01 Å"}, "lowest_mixture_of_other_formulas": [{"formula": "Y2(SeO4)3", "space_group": "Pbcn", "share_of_atoms": 0.708, "formation_energy_eV_per_atom": -1.723, "structure_is_from": "the Materials Project"}, {"formula": "Tl2SeO4", "space_group": "P2_12_12_1", "share_of_atoms": 0.292, "formation_energy_eV_per_atom": -0.91, "structure_is_from": "the Materials Project"}], "energy_above_that_mixture_meV_per_atom": -7}, "structure": {"cell": {"a": 9.006, "b": 5.752, "c": 8.436, "beta": 93.39}, "sites": [["Tl", "2a", 0, 0, 0], ["Y", "2c", 0, 0, 0.5], ["Se", "4i", 0.3702, 0, 0.7185], ["O", "4i", 0.2402, 0, 0.5728], ["O", "4i", 0.3078, 0, 0.894], ["O", "8j", 0.0254, 0.2676, 0.307]], "relaxed_in": "r²SCAN", "before_relaxation": {"source": "a calculated one from the Alexandria database", "space_group": "C2/m", "cell": {"a": 9.253, "b": 5.814, "c": 8.583, "beta": 91.93}, "sites": [["Tl", "2a", 0, 0, 0], ["Y", "2c", 0, 0, 0.5], ["Se", "4i", 0.3616, 0, 0.7181], ["O", "4i", 0.2329, 0, 0.5764], ["O", "4i", 0.3002, 0, 0.8954], ["O", "8j", 0.0347, 0.2661, 0.3092]]}}, "notes_on_the_results": {"notes": ["Through its 10 O, Tl shares edges with 6 Tl, 2 Y and 4 Se, and corners with 2 Se. Through its 6 O, Y shares edges with 2 Tl, and corners with 6 Se. Through its 4 O, Se shares edges with 2 Tl, and corners with 1 Tl and 3 Y.", "The formation energy is relative to hcp Tl, hcp Y (ferromagnetic in r²SCAN, unlike the real metal; the moments lower that metal by about 40 meV per Y atom), trigonal Se and O₂ molecules.", "The relaxed crystal is itself among the listed phases, one from Alexandria.", "No moments survive from a start with parallel spins.", "The band gap is indirect, from the zone-boundary point k = (0.5, 0.5, −0.5) to the zone-boundary point k = (1, 0, −0.5). The least direct gap lies at the zone-boundary point k = (1, 0, −0.5). Here k is in the reciprocal axes of the conventional cell."]}, "run_times": {"relaxation_and_ground_state": ["The learned potential PET-MAD, first guess at the structure, which DFT may not use (12 atoms): 12 s on 4 vCPUs (Intel Xeon).", "Our DFT code, r²SCAN single point, 2 runs (12 atoms): 5 s (30 k-points) and 21 s (48 k-points, spin-polarised) on 4 vCPUs (Intel Xeon).", "Our DFT code, r²SCAN relaxation (12 atoms, 48 k-points, 8 steps): 33 s on 4 vCPUs (Intel Xeon).", "Our DFT code, r²SCAN relaxation (12 atoms, 192 k-points, 2 steps): 4 s on 16 vCPUs (AMD EPYC).", "Our DFT code, r²SCAN single point with band energies (12 atoms, 48 k-points, bands at 79 k-points): 8 s on 16 vCPUs (Intel Xeon).", "Our DFT code, r²SCAN single point with band energies (12 atoms, 48 k-points, bands at 17 k-points): 9 s on 4 vCPUs (Intel Xeon).", "Our DFT code, r²SCAN+SOC single point with band energies (12 atoms, 30 k-points, bands at 11 k-points): 9 s on 16 vCPUs (Intel Xeon).", "Together these used 11 vCPU-minutes."]}}